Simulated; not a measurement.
{"formula": "K2EuBr4", "space_group": "Pbam", "property": "relaxed structure and formation energy", "method": {"name": "r²SCAN+rVV10", "program": "dft"}, "notes": ["A learned potential took the relaxation's first steps, and DFT finished it. No distortion of lower symmetry was looked for, except any that an order of spins or orbitals brings, so the crystal may be unstable against one.", "The hull is built from a list of measured and predicted phases of these elements, in the same method. Most of those were relaxed by a learned potential and then loosely by DFT, which in a few left the potential's cell as it was.", "A label such as Br1 counts that element's sites, in the structure's order.", "The formation energy is relative to bcc K, distorted bcc Eu (antiferromagnetic in r²SCAN+rVV10) and solid Br₂.", "Our list of phases has no other structure of this formula, so none was compared.", "r²SCAN can make the volume of a compound of divalent Eu 5% too small.", "r²SCAN+rVV10 can choose the wrong magnetic order, or give one to a crystal that really has none."], "caution": "Some of these results are doubtful; see the notes after them.", "structure": {"cell": {"a": 8.111, "b": 13.226, "c": 4.579}, "sites": [["K", "4g", 0.0849, 0.3174, 0], ["Eu", "2b", 0, 0, 0.5], ["Br", "4g", 0.2356, 0.0486, 0], ["Br", "4h", 0.1357, 0.7912, 0.5]], "relaxed_in": "r²SCAN+rVV10", "before_relaxation": {"source": "a guess, made by putting other elements into another crystal's structure, and relaxing or resizing it with learned potentials", "space_group": "Pbam", "cell": {"a": 8.187, "b": 13.69, "c": 4.565}, "sites": [["K", "4g", 0.0847, 0.3175, 0], ["Eu", "2b", 0, 0, 0.5], ["Br", "4g", 0.2367, 0.0478, 0], ["Br", "4h", 0.1328, 0.7958, 0.5]]}}, "values": {"formation_energy_eV_per_atom": -2.127, "energy_above_hull_meV_per_atom": 16, "cohesive_energy_eV_per_atom": 3.58, "band_gap_eV": 1.13, "gap_is_direct": true, "least_direct_gap_eV": 1.13, "density_g_per_cm3": 3.72, "volume_Å3_per_atom": 35.09, "magnetic_order": "ferromagnetic", "kind_of_order_is_decided_in_this_method": false, "net_moment_μB_per_formula_unit": 7.0, "dimensions_of_bonding": 3, "is_polar": false, "nearest_neighbours_Å": {"Eu–Br": 2.97, "K–Br": 3.24}, "neighbours": {"K": "7 Br at 3.24 to 3.76 Å", "Eu": "6 Br (2 at 2.97 and 4 at 3.05 Å) [EuBr₆ octahedron, angles 83 to 97°]", "Br1": "2 Eu at 3.05 Å and 3 K (1 at 3.34, 1 at 3.39 and 1 at 3.76 Å)", "Br2": "1 Eu at 2.97 Å and 4 K at 3.24 Å"}, "lowest_mixture_of_other_formulas": [{"formula": "KEu2Br5", "space_group": "P2_1/c", "share_of_atoms": 0.571, "formation_energy_eV_per_atom": -2.265, "structure_is_by_analogy": true}, {"formula": "KBr", "space_group": "Fm-3m", "share_of_atoms": 0.429, "formation_energy_eV_per_atom": -1.979, "structure_is_from": "the Materials Project"}], "energy_above_that_mixture_meV_per_atom": 16}, "notes_on_the_results": {"notes": ["Through its 6 Br, Eu shares edges with 2 Eu. That count leaves out K.", "The relaxed crystal is itself among the listed phases, one built by analogy with a form of K₂CaBr₄.", "The magnetic order is undecided, since the lowest states are too close to rank with confidence.", "The gap depends on the order: in r²SCAN+rVV10 and on the same k-points, another state, with opposed spins and no net moment, has a gap that is 0.08 eV wider.", "The band gap is direct, at Γ. Both edges of the gap belong to the majority spin. r²SCAN puts europium's filled 4f states too high, so the real gap may be much wider than r²SCAN's."], "on_the_method": {"known_error": "On compounds with a large volume per atom in our tests, it missed measured formation enthalpies by 0.06 eV per atom and volumes by 1.7% on average. Its competing phases and elements may have used any of our builds. Put on one zero, their energies agreed within 0.13 meV per atom in nine of ten, but about one magnetic run in fifty ended in another state."}}, "run_times": {"relaxation_and_ground_state": ["The learned potential PET-OMat, first guess at the structure, which DFT may not use (14 atoms): 11 s on 4 vCPUs (AMD EPYC).", "r²SCAN+rVV10 single point, 6 runs (14 atoms, spin-polarised): from 36 s (24 k-points, light settings) to 48 s (40 k-points, light settings) on 4 vCPUs (Intel Xeon), summing to 4.1 min.", "r²SCAN+rVV10 single point, 5 runs (spin-polarised, light settings): from 12 s (28 atoms, 12 k-points) to 41 s (56 atoms, 10 k-points) on 16 vCPUs (Intel Xeon), summing to 2.1 min.", "r²SCAN+rVV10 relaxation, 4 runs (spin-polarised): from 17 s (14 atoms, 96 k-points, 2 steps) to 86 s (28 atoms, 48 k-points, 2 steps) on 16 vCPUs (Intel Xeon), summing to 2.5 min.", "r²SCAN+rVV10 single point with band energies, 2 runs (14 atoms, 96 k-points, spin-polarised): 14 s (bands at 44 k-points) and 18 s (bands at 15 k-points) on 16 vCPUs.", "Together these used 1.7 vCPU-hours."]}}